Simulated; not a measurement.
{"formula": "C42H18F8O4", "space_group": "P-1", "property": "orbital make-up of the electronic states", "method": {"name": "r²SCAN+rVV10, with Löwdin's projections of the states", "program": "our DFT code", "known_error": "In our tests on 61 crystals, our DFT code and VASP agreed within 0.05 eV on a centre and 1 point on a share nine times in ten, but another choice of orbitals often changes a share by 10 to 60% of itself, and typically moves a centre by 0.1 eV, or by 0.3 for an early metal's d and 0.7 for a metal's p."}, "notes": ["Our DFT code projects the states on free atoms' orbitals, made orthogonal by Löwdin's method, and our own script averages over energy, so counts and shares are approximate.", "A shell's centre is the mean energy of the middle 80% of its filled states, over all its element's atoms, and its marks are the means around their 10% and 90% points. Its count includes its share of the bonds, so a formally empty shell has one too.", "Energies are from the valence-band top, and states are counted down to −12 eV. A shell may have gaps between its marks, so its centre is a mean and needn't be a level. Weight in a distant band can pull a mark far out, and the centre too.", "The shares of the highest filled and the lowest empty state are means over any states that are degenerate with them. Those within 0.3 eV can differ, since a flatter band nearby can outweigh that state.", "The rest of the states lies in shells that aren't named, such as most elements' outer s, or in no orbital, as between the atoms."], "caution": "Some of these results are doubtful; see the notes after them.", "structure": {"cell": {"a": 8.173, "b": 9.659, "c": 10.153, "alpha": 70.92, "beta": 81.36, "gamma": 71.35}, "sites": [["C", "2i", 0.0081, 0.2234, 0.3547], ["C", "2i", 0.0367, 0.4243, 0.1418], ["C", "2i", 0.065, 0.6254, 0.9275], ["C", "2i", 0.072, 0.344, 0.284], ["C", "2i", 0.0947, 0.8239, 0.7128], ["C", "2i", 0.0987, 0.5488, 0.0679], ["C", "2i", 0.1292, 0.7508, 0.8504], ["C", "2i", 0.2287, 0.292, 0.7079], ["C", "2i", 0.2308, 0.1018, 0.94], ["C", "2i", 0.232, 0.9101, 0.171], ["C", "2i", 0.2729, 0.4184, 0.6212], ["C", "2i", 0.2774, 0.2291, 0.8475], ["C", "2i", 0.2795, 0.0457, 0.076], ["C", "2i", 0.2788, 0.8596, 0.3169], ["C", "2i", 0.373, 0.4847, 0.669], ["C", "2i", 0.3715, 0.9254, 0.3632], ["C", "2i", 0.3771, 0.2986, 0.8966], ["C", "2i", 0.3774, 0.1154, 0.1246], ["C", "2i", 0.4239, 0.4256, 0.8034], ["C", "2i", 0.4249, 0.2398, 0.0358], ["C", "2i", 0.4322, 0.0539, 0.2701], ["H", "2i", 0.0367, 0.1634, 0.4632], ["H", "2i", 0.1477, 0.9177, 0.6556], ["H", "2i", 0.1516, 0.3797, 0.3353], ["H", "2i", 0.1725, 0.5885, 0.1205], ["H", "2i", 0.1537, 0.049, 0.9052], ["H", "2i", 0.2052, 0.788, 0.9034], ["H", "2i", 0.2362, 0.7634, 0.3846], ["H", "2i", 0.408, 0.8869, 0.4707], ["H", "2i", 0.499, 0.2922, 0.0742], ["O", "2i", 0.1595, 0.839, 0.1307], ["O", "2i", 0.4728, 0.895, 0.6882], ["F", "2i", 0.1357, 0.2305, 0.6586], ["F", "2i", 0.2224, 0.4817, 0.4908], ["F", "2i", 0.4158, 0.6057, 0.5817], ["F", "2i", 0.483, 0.5083, 0.1533]], "relaxed_in": "r²SCAN+rVV10", "starting_structure": "a measured one from the Crystallography Open Database"}, "values": {"filled_shells": {"C 2p": {"electrons_per_atom": 2.6, "centre_eV": -5.53, "lower_mark_eV": -10.0, "upper_mark_eV": -1.6}, "H 1s": {"electrons_per_atom": 0.7, "centre_eV": -6.25, "lower_mark_eV": -10.1, "upper_mark_eV": -3.5}, "O 2p": {"electrons_per_atom": 4.5, "centre_eV": -3.84, "lower_mark_eV": -7.1, "upper_mark_eV": -1.2}, "F 2p": {"electrons_per_atom": 5.1, "centre_eV": -7.1, "lower_mark_eV": -10.0, "upper_mark_eV": -4.3}}, "shares_within_0.3_eV_of_the_valence_band_top_percent": {"C 2p": 95, "O 2p": 3, "F 2p": 1, "the rest": 1}, "shares_within_0.3_eV_of_the_conduction_band_bottom_percent": {"C 2p": 67, "O 2p": 30, "F 2p": 1, "the rest": 2}, "shares_of_the_highest_filled_state_percent": {"C 2p": 95, "O 2p": 4, "F 2p": 1, "the rest": 1}, "shares_of_the_lowest_empty_state_percent": {"C 2p": 65, "O 2p": 32, "F 2p": 1, "the rest": 2}}, "ground_state": {"method": "r²SCAN+rVV10", "program": "our DFT code", "energy_above_hull_meV_per_atom": 314, "magnetic_order": "none"}, "notes_on_the_results": {"notes": ["What a shell has below the lowest energy that is counted, as in the 2s bands of N, O and F, is left out, so its count can be short. That limit may run through a band here, so the marks and centres of H 1s and F 2p may depend on it.", "The remaining notes are on the crystal's structure and ground state.", "Its volume ends 6% smaller than in the measured structure from which it began. The calculation leaves out thermal and zero-point expansion.", "In our tests on crystals of molecules, so narrow a gap in r²SCAN+rVV10 was typically 25 to 40% narrower than HSE06's, which may itself be too narrow."]}, "run_times": {"this_property": ["Our DFT code, r²SCAN+rVV10 single point with density of states (72 atoms, 36 k-points, 294-point k-mesh for the density of states): 5.5 min on 16 vCPUs (Intel Xeon)."]}}